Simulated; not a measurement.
{"title": "A matched pair for the selective deposition of HfO₂: Hf(NMe₂)₄, with butanal as the inhibitor, on TaN(100) and on HfO₂", "precursor": "Hf(NMe₂)₄ [tetrakis(dimethylamido)hafnium]", "inhibitor": "butanal", "series": ["Selective deposition: Hf(NMe₂)₄ [tetrakis(dimethylamido)hafnium], after butanal, on two surfaces. The first is each member in turn, and the second is amorphous HfO₂ with 6.7 OH per nm²", "Selective deposition: Hf(NMe₂)₄ [tetrakis(dimethylamido)hafnium], after each inhibitor, on two surfaces. The first is bare cubic TaN(100), distorted, and the second is amorphous HfO₂ with 6.7 OH per nm²"], "method": "Plane-wave PAW DFT, on periodic slabs. Learned potentials quenched any glass and proposed the poses and paths, and r²SCAN+rVV10 refined the lowest, so it gives the structures, bond lengths and charges. The other functionals' energies are single points on those structures, with hybrids only where the slab has a gap. A lower pose or path may exist, and only a few sorts of first reaction were searched. On a layer those were up to three sorts at what is left of the surface, and one attack on the inhibitor.", "known_errors": "Such calculations failed our test of whether they predict a measured selectivity. A kinetic rule, which we fixed beforehand, turned their energies into a call of growth on one surface, on the other, or with no selectivity. It was right for 22 of 50 published cases (44%), where always saying “no selectivity” is right for 25. Of the 25 selective cases it got 6 and had 3 backwards, and it called 9 of the other 25 selective. Where all the functionals agreed it was right for 19 of 38. On 24 further cases it got 11, as does that same guess. This tests the slabs, the energies and that rule together, and says nothing of any one energy's accuracy. The simpler comparisons of rates that are given here weren't tested themselves, and neither they nor the methods' agreement should be read as a forecast of whether or where a film grows. Each surface is one small, ideal patch, which is taken to stay as it is. A rate is that of the most reactive site that was found, however scarce, so a face with few such sites can seem as reactive as one with many. Steps, grain boundaries, dirt, later reactions, the precursor's decomposition in the gas and the growth of nuclei are left out, so a ratio of first steps' rates isn't a film's selectivity. This method's transition states missed our check against measurements: r²SCAN+rVV10 put 18 of 19, mostly of small molecules on silicon and metals, lower against the gas than experiments do, and was off by 0.38 eV on average (76% of their mean size, or 3.7 decades in a rate at 250 °C), and rev-vdW-DF2 by 0.30 eV (59%). A second check judged r²SCAN+rVV10's mean errors by pass marks that we fixed beforehand. Its measurements are mostly of small molecules, and its desorptions mostly of weakly bound ones, near 200 K. The 55 free-energy barriers to desorption from metals were 22% off, mostly too high, which passes, but is no better than guessing one value for all (rev-vdW-DF2 was 30% off, mostly too low, and misses). Without Au and Ag r²SCAN+rVV10's error is 32%, which would miss. The 31 on bare oxides and graphite were 18% off, which passes (rev-vdW-DF2 was 29% off, and misses). The 20 prefactors of desorption were 1.5 decades off, mostly too high, which only just passes, but is no better than guessing one value for all. The 16 free-energy barriers to a first reaction on metals were 26% off, mostly too low, which misses (rev-vdW-DF2 was 26% off, mostly too low, and misses). The 14 free-energy barriers to a layer's decomposition on metals were 51% off, mostly too high, which misses, and is no better than guessing one value for all (rev-vdW-DF2 was 50% off, and misses). The worst was four times too high, in a perfect layer that left its fragments no free site, and 3 more layers gave no value. The 10 chances that a precursor reacts at a collision were 4.2 decades off, too high in 8, which misses, and is no better than guessing one value for all (rev-vdW-DF2 was 4.0 decades off, too high in 8, and misses). About half of those references are our estimates from the dose that saturates a face, whereas the calculation is for its best site. The 12 chances that H₂ or CH₄ reacts at a collision with a metal were 1.6 decades off, too high in 12, which passes (rev-vdW-DF2 was 1.0 decades off, too high in 10, and passes). The 43 full layers' densities were 27% off, which misses. On metals the outcome was right for 42 of 43 molecules that react on heating, and 18 of 27 that leave whole, which misses. Another 5 of its slowest cases hadn't ended. No rate was checked for a precursor of Mo, Ru or Hf, on a native oxide, or for any precursor on a layer. The TaN(100) slab isn't in its lowest form. The values here count from the slab as it was prepared, unless they say otherwise. We didn't test whether a state has taken a lower form. Our TaN(100) has only three planes, which may be too few. ", "definitions": "Energies are electronic ones, in eV, with no zero-point term. A binding energy, a top and a reaction energy count from the surface and the molecule apart, and are negative where they lie lower. A reaction's top is its highest saddle, or what stands in for one, and its products may lie higher still. Its barrier is that top above the whole molecule's bound state, as it's given. No barrier was searched between that state and the gas or a path's start, so the desorption barrier is taken as the binding's size. A reaction's values are those of the site where its path was followed, and its product may lie lower at another. A table of the fastest reaction's rates takes each method's own fastest at each temperature. But on a layer each reaction's way in from the gas was followed too, and gives the top where it's the harder step. A star marks what is bound to the surface, and ·H a molecule or ligand that has taken up a hydrogen.", "rates": {"about": "Rates are by transition-state theory, from each named method's energies on r²SCAN+rVV10's structures, with a value for each temperature. The spread is the range of the methods' logarithms. rev-vdW-DF2 and optB88-vdW are close kin, so their agreement shows little. Gases are ideal, with their translation, rigid rotation, symmetry number and spin. Calculated vibrations are r²SCAN+rVV10's harmonic ones, of the whole molecule and of the surface's light atoms that it engages. A small imaginary one counts as real, and any under 50 cm⁻¹ is raised to that. Estimated vibrations come from a rule of ours, which turns a gas's rigid motions into soft vibrations and is fitted to calculated ones, so their prefactors are only typical ones. On 919 calculated states, most of them outside that fit, it misses the free energy's thermal part by 12% on average (about 13-fold in a rate at 280 °C), and by far more with bulky ligands, so it's shifted to match a like calculated state where there is one. For a bulky precursor that is bonded or reacting on an insulator's layer, that shift instead comes from fits of ours to how tightly its structure is held, made on about 4,000 calculated states. With each face left out in turn, they miss those states' thermal part by 5% on average (about threefold in a rate at 250 °C). They're less sure in the most crowded states, and at a top that is no saddle. On a conductor's layer the same fits are used, and are less sure, since they were made on insulators. They're corrected there by half of their mean miss on the clean face, for that precursor or else for others. Every site is taken to cover 0.2 nm², to match the calculated one, to ignore its neighbours and to trap each molecule that strikes it while it's empty. Desorption follows from that by detailed balance. “At once” marks a constant over kT/h, about 10¹³ s⁻¹, where this theory fails and no spread is given. A reaction's rate is how fast an unreacted site is converted for good, if that were its only reaction. A product can fall back until its by-product leaves, or until a further step uses it up, which is assumed to take a second. Only the time that a site spends unreacted is counted, so a rate can exceed that step's. An H atom that splits off an arriving molecule on a metal is assumed not to return. The rate includes the wait for a molecule, so it can't exceed the collisions, and methods that all reach that limit may still differ on the barrier. Tunnelling, other conformers and a weakly bound molecule's free gliding are left out, so the spread isn't the whole error. These are single steps on an ideal face, and not rates of growth.", "celsius": [150, 250, 350], "pressures_Pa": {"precursor": 10, "inhibitor": 100}}, "surfaces": {"TaN(100)": {"is": "bare cubic TaN(100), distorted", "note": "Real cubic TaN has vacancies. This perfect, thin slab distorts, which lifts one top N in four and lowers the energy by about 0.17 eV for each top Ta. That pattern is this cell's, not a measured one, and an adsorbate can change it.", "work_function_eV": {"r²SCAN+rVV10": 3.34}}, "HfO₂": {"is": "amorphous HfO₂ with 6.7 OH per nm²", "note": "This is one patch of 1.2 nm² of one glass, whose sites differ from each other and from other patches'.", "slab's_band_edges_from_the_vacuum_eV": {"r²SCAN+rVV10": {"highest_filled": -5.69, "lowest_empty": -1.4}, "HSE06-D3(BJ)": {"highest_filled": -6.39, "lowest_empty": -1.07}}}}, "precursor_on_the_clean_surfaces": {"TaN(100)": {"cell": "1.54 nm², 96 atoms before the gas, 3×3 k-points and 510 eV", "doubts": ["Some of these results are doubtful; see the notes after them."], "whole_molecule": {"held_by": "1 bond between its Hf and the face's N and 3 bonds between its N and the face's Ta", "shortest_distances_Å": {"its Hf to the face's N": 2.03, "its N to the face's Ta": 2.22}, "its_most_stretched_bond": "Hf–N, by 14%", "bader_charge_of_the_bound_molecule_e": -0.27, "binding_energy_eV": {"r²SCAN+rVV10": -4.35, "rev-vdW-DF2": -3.4, "optB88-vdW": -3.75, "spread": "0.95 eV (22%)"}, "vibrations": "calculated", "desorption": {"log10_rate_constant_per_second": {"r²SCAN+rVV10": [-26.6, -16.9, -10.4], "rev-vdW-DF2": [-15.3, -7.8, -2.7], "optB88-vdW": [-19.4, -11.1, -5.5], "spread": [11.3, 9.1, 7.7]}}}, "fastest_reaction_by_r²SCAN+rVV10_at_250_C": {"equation": "Hf(NMe₂)₄ → C₈H₂₃HfN₄* + H*, by C–H scission, on the face's metal atoms", "doubts": ["Its top is the highest structure on the lowest way through all that DFT's search calculated, and may be no true saddle.", "Some of these results are doubtful; see the notes after them."], "sort": "scission of one of its C–H bonds on the face's metal atoms", "lengths_at_its_top_Å": {"C–H, parting": 1.41}, "bader_charge_of_the_gas's_atoms_at_its_end_e": -1.15, "barrier_eV": {"r²SCAN+rVV10": 0.57, "rev-vdW-DF2": 0.42, "optB88-vdW": 0.54, "spread": "0.15 eV (26%)"}, "reaction_energy_eV": {"r²SCAN+rVV10": -4.74, "rev-vdW-DF2": -3.88}, "vibrations": "calculated", "notes_on_the_results": {"doubts": ["An approximate top stands in for its transition state, so its rate is rough. By r²SCAN+rVV10 at 250 °C its H could return within a second, so its rate holds only if that H is carried off.", "Its reaction energy is that of a lower form of the product, to which no way was calculated."]}}, "log10_rate_of_the_fastest_reaction_per_site_per_second": {"r²SCAN+rVV10": [4.0], "rev-vdW-DF2": [4.0], "optB88-vdW": [4.0]}, "other_reactions": [{"equation": "Hf(NMe₂)₄ → Hf(NMe₂)₃* + NMe₂*", "r²SCAN+rVV10": {"reaction_energy_eV": -4.38}, "notes_on_the_results": {"doubts": ["At 250 °C its product mostly falls back."]}}, {"equation": "Hf(NMe₂)₄ → C₈H₂₃HfN₄* + H*, by C–H scission, with the H going to the face's N", "no_result": "DFT followed it, but its top, its product or its rate was unsound, so its values are left out. As calculated it wasn't clearly faster than those that are given, though it might be."}], "notes_on_the_results": {"doubts": ["The face has rearranged under the bound molecule, in that 2 of its Ta–N bonds parted. The binding includes that, and no barrier to it was searched for.", "The single point of the bound molecule has a force of 0.12 eV/Å, where the run that made its structure had 0.02. That run had no spin, and the single point has moments."]}}, "HfO₂": {"cell": "1.19 nm², 105 atoms before the gas, 1×1 k-points and 540 eV", "doubts": ["Some of these results are doubtful; see the notes after them."], "whole_molecule": {"held_by": "1 bond between its Hf and the face's O, 1 bond between its N and the face's Hf and 1 hydrogen bond between its N and the face's H", "shortest_distances_Å": {"its Hf to the face's O": 2.13, "its N to the face's Hf": 2.33, "its N to the face's H": 1.88}, "its_most_stretched_bond": "Hf–N, by 11%", "bader_charge_of_the_bound_molecule_e": 0.07, "binding_energy_eV": {"r²SCAN+rVV10": -2.19, "rev-vdW-DF2": -1.83, "optB88-vdW": -2.14, "HSE06-D3(BJ)": -2.18, "ωB97M-V": -2.24, "spread": "0.41 eV (19%)"}, "vibrations": "calculated", "desorption": {"log10_rate_constant_per_second": {"r²SCAN+rVV10": [-2.5, 5.5], "rev-vdW-DF2": [1.7, 5.7, 8.3], "optB88-vdW": [-1.9, 2.7, 5.9], "HSE06-D3(BJ)": [-2.4, 5.5], "ωB97M-V": [-3.2, 1.7, 5.0]}}}, "fastest_reaction_by_r²SCAN+rVV10_at_250_C": {"equation": "O–H* + Hf(NMe₂)₄ → O–Hf(NMe₂)₃* + HNMe₂", "doubts": ["Some of these results are doubtful; see the notes after them."], "sort": "exchange of its NMe₂ with the face's O–H", "lengths_at_its_top_Å": {"O–H, parting": 1.1, "H–N, forming": 1.5, "Hf–O, forming": 2.56}, "barrier_eV": {"r²SCAN+rVV10": 0.13, "rev-vdW-DF2": 0.16, "optB88-vdW": 0.12, "HSE06-D3(BJ)": 0.13, "ωB97M-V": 0.11, "spread": "0.05 eV (38%)"}, "desorption_barrier_of_the_by_product_eV": {"r²SCAN+rVV10": 1.08, "rev-vdW-DF2": 0.94, "optB88-vdW": 1.08, "HSE06-D3(BJ)": 0.92, "ωB97M-V": 1.17, "spread": "0.25 eV (23%)"}, "vibrations": "calculated and estimated", "notes_on_the_results": {"doubts": ["Another proposed path, which might be lower, came to nothing in DFT."]}}, "log10_rate_of_the_fastest_reaction_per_site_per_second": {"r²SCAN+rVV10": [4.0], "rev-vdW-DF2": [3.9], "optB88-vdW": [4.0], "HSE06-D3(BJ)": [4.0], "ωB97M-V": [4.0]}, "other_reactions": [{"equation": "Hf(NMe₂)₄ → HfC₈H₂₄N₄(H)*, with what it took from the face in brackets", "no_result": "DFT followed it, but its top, its product or its rate was unsound, so its values are left out. As calculated it wasn't clearly faster than those that are given, though it might be."}, {"equation": "Hf(NMe₂)₄ → Hf(NMe₂)₃* + NMe₂*", "no_result": "DFT followed it, but its top, its product or its rate was unsound, so its values are left out. As calculated it wasn't clearly faster than those that are given, though it might be."}], "notes_on_the_results": {"doubts": ["The face has rearranged under the bound molecule, in that 1 of its Hf–O bonds parted. The binding includes that, and no barrier to it was searched for."]}}}, "inhibitor_on_the_clean_surfaces": {"TaN(100)": {"cell": "1.54 nm², 96 atoms before the gas, 3×3 k-points and 540 eV", "doubts": ["Some of these results are doubtful; see the notes after them."], "whole_molecule": {"held_by": "1 bond between its O and the face's Ta and 1 bond between its C and the face's Ta", "shortest_distances_Å": {"its O to the face's Ta": 1.91, "its C to the face's Ta": 2.27}, "its_most_stretched_bond": "C–O, by 21%", "bader_charge_of_the_bound_molecule_e": -1.06, "binding_energy_eV": {"r²SCAN+rVV10": -2.88, "rev-vdW-DF2": -2.28, "optB88-vdW": -2.6, "spread": "0.60 eV (21%)"}, "vibrations": "calculated", "desorption": {"log10_prefactor_per_second_at_250_C": 19.4, "log10_rate_constant_per_second": {"r²SCAN+rVV10": [-14.2, -7.7, -3.4], "rev-vdW-DF2": [-7.1, -2.0, 1.4], "optB88-vdW": [-10.9, -5.1, -1.2], "spread": [7.1, 5.7, 4.8]}}}, "fastest_reaction_by_r²SCAN+rVV10_at_250_C": {"equation": "butanal → C₄H₇O* + H*, by C–H scission, on the face's metal atoms", "doubts": ["Some of these results are doubtful; see the notes after them."], "sort": "scission of one of its C–H bonds on the face's metal atoms", "lengths_at_its_top_Å": {"C–H, parting": 1.73}, "bader_charge_of_the_gas's_atoms_at_its_end_e": -1.14, "reaction_energy_eV": {"r²SCAN+rVV10": -2.38, "rev-vdW-DF2": -1.95, "optB88-vdW": -2.15, "spread": "0.43 eV (18%)"}, "vibrations": "calculated and estimated", "log10_prefactor_per_second_at_250_C": 14.4, "notes_on_the_results": {"doubts": ["By r²SCAN+rVV10 at 250 °C its H could return within a second, so its rate holds only if that H is carried off.", "Another proposed path, which might be lower, came to nothing in DFT."]}}, "other_reactions": [{"equation": "butanal → C₄H₇O* + H*, by C–H scission, with the H going to the face's N", "no_result": "DFT followed it, but its top, its product or its rate was unsound, so its values are left out. As calculated it wasn't clearly faster than those that are given, though it might be."}], "notes_on_the_results": {"doubts": ["The bound molecule has a bond far longer than in the gas (C–O, by 21%), so it's only loosely called whole.", "The single point of the bound molecule, whose energy is the one used, lies 0.05 eV below the run that made its structure, so the two are probably in different electronic states."]}}, "HfO₂": {"cell": "1.19 nm², 105 atoms before the gas, 1×1 k-points and 540 eV", "whole_molecule": {"held_by": "1 bond between its O and the face's Hf", "shortest_distances_Å": {"its O to the face's Hf": 2.38}, "bader_charge_of_the_bound_molecule_e": 0.0, "binding_energy_eV": {"r²SCAN+rVV10": -1.22, "rev-vdW-DF2": -1.01, "optB88-vdW": -1.24, "HSE06-D3(BJ)": -1.23, "ωB97M-V": -1.28, "spread": "0.27 eV (22%)"}, "vibrations": "calculated", "desorption": {"log10_prefactor_per_second_at_250_C": 17.8, "log10_rate_constant_per_second": {"r²SCAN+rVV10": [4.5, 7.1, 8.8], "rev-vdW-DF2": [7.0, 9.1, 10.5], "optB88-vdW": [4.4, 7.0, 8.7], "HSE06-D3(BJ)": [4.5, 7.0, 8.7], "ωB97M-V": [3.9, 6.5, 8.3], "spread": [3.1, 2.6]}}}, "fastest_reaction_by_r²SCAN+rVV10_at_250_C": {"equation": "butanal → C₄H₇O* + H*, as an enolate", "doubts": ["Some of these results are doubtful; see the notes after them."], "sort": "loss of a proton from the carbon next to its C=O", "lengths_at_its_top_Å": {"C–H, parting": 1.37, "H–O, forming": 1.28, "O–Hf, forming": 2.19}, "bader_charge_of_the_gas's_atoms_at_its_end_e": -0.1, "reaction_energy_eV": {"r²SCAN+rVV10": -0.99, "rev-vdW-DF2": -0.76, "optB88-vdW": -0.91, "HSE06-D3(BJ)": -1.02, "ωB97M-V": -0.86, "spread": "0.26 eV (26%)"}, "vibrations": "calculated", "log10_prefactor_per_second_at_250_C": 12.6, "notes_on_the_results": {"doubts": ["By r²SCAN+rVV10 at 250 °C its product mostly falls back, so its rate rests on the assumed further step, and would be higher if that is quicker.", "Its reaction energy is that of a lower form of the product, to which no way was calculated."]}}, "other_reactions": [{"equation": "butanal → butanal*, bound by its C and its O", "r²SCAN+rVV10": {"reaction_energy_eV": -0.92}, "notes_on_the_results": {"doubts": ["At 250 °C its product mostly falls back."]}}, {"equation": "O–H* + butanal → O–(butanal·H)*", "r²SCAN+rVV10": {"reaction_energy_eV": -0.75}, "notes_on_the_results": {"doubts": ["At 250 °C its product mostly falls back.", "A neighbouring proton served, and at the path's end its group hasn't got the reacting group's own in return."]}}]}}, "inhibitor_layers": {"TaN(100)": {"form": "a layer of whole butanal molecules (butanal → butanal*)", "doubts": ["Some of these results are doubtful; see the notes after them."], "molecules_in_the_cell": 6, "molecules_per_nm2": 3.9, "height_Å": 4.5, "bonds_to_the_face": {"C–Ta": {"for_each_molecule": 1.0, "mean_Å": 2.27}, "O–Ta": {"for_each_molecule": 1.0, "mean_Å": 1.92}}, "share_of_the_face_hidden_from_above": 0.96, "widest_opening_from_above_Å": 0.8, "widest_opening_with_one_missing_Å": 2.7, "energy_of_adding_the_first_eV": {"r²SCAN+rVV10": -2.69, "optB88-vdW": -2.45}, "notes_on_the_results": {"doubts": ["The program warned of the clean slab (uncompensated moments).", "The single point of the layer with a hole lies 0.05 eV below its relaxation's last energy, so the two are in unlike electronic states."]}}, "HfO₂": {"no_layer": "No layer was built, since by r²SCAN+rVV10 the whole molecule leaves within a second even at 100 °C, and no reaction that was found would leave a lasting product within an hour at 1 kPa and up to 400 °C."}}, "precursor_on_a_full_layer": {"TaN(100)": {"note": "These take the layer as given, though r²SCAN+rVV10 doesn't show it to stay at 350 °C.", "cell": "1.54 nm², with 174 atoms in the slab and its layer, 3×3 k-points and a cutoff of 540 eV", "not_searched": ["No attack on the inhibitor was searched, since none of the usual sorts suits it and this precursor.", "The clean face's reaction Hf(NMe₂)₄ → C₈H₂₃HfN₄* + H*, by C–H scission, with the H going to the face's N wasn't searched here."], "whole_molecule": {"held_by": "no bond or hydrogen bond, going by distances", "shortest_distances_Å": {"its H to an inhibitor's H": 2.17}, "height_of_its_Hf_above_the_undisturbed_layer's_highest_heavy_atom_Å": 2.0, "bader_charge_of_the_bound_molecule_e": 0.01, "binding_energy_eV": {"r²SCAN+rVV10": -0.73, "rev-vdW-DF2": -0.61, "optB88-vdW": -0.92, "spread": "0.31 eV (42%)"}, "vibrations": "estimated", "desorption": {"log10_rate_constant_per_second": {"r²SCAN+rVV10": [11.7, "at once", "at once"], "rev-vdW-DF2": ["at once", "at once", "at once"], "optB88-vdW": [9.5, 11.4, 12.6]}}}, "fastest_reaction_by_r²SCAN+rVV10_at_250_C": {"equation": "Hf(NMe₂)₄ → C₈H₂₃HfN₄* + H*, by C–H scission, on the face's metal atoms", "doubts": ["Some of these results are doubtful; see the notes after them."], "sort": "scission of one of its C–H bonds on the face's metal atoms", "lengths_at_its_top_Å": {"C–H, parting": 1.63}, "barrier_eV": {"r²SCAN+rVV10": 2.23, "rev-vdW-DF2": 2.28, "optB88-vdW": 2.21, "spread": "0.07 eV (3%)"}, "top_eV": {"r²SCAN+rVV10": 1.5, "rev-vdW-DF2": 1.67, "optB88-vdW": 1.29, "spread": "0.38 eV (25%)"}, "reaction_energy_eV": {"r²SCAN+rVV10": 0.7, "rev-vdW-DF2": 1.01, "optB88-vdW": 0.52, "spread": "0.49 eV (70%)"}, "vibrations": "estimated", "log10_prefactor_per_second_at_250_C": 9.4, "notes_on_the_results": {"doubts": ["By r²SCAN+rVV10 at 250 °C its H could return within a second, so its rate holds only if that H is carried off."]}}, "log10_rate_of_the_fastest_reaction_per_site_per_second": {"r²SCAN+rVV10": [-23.0, -19.7, -17.5], "rev-vdW-DF2": [-25.0, -21.4, -18.9], "optB88-vdW": [-20.5, -17.7, -15.8], "spread": [4.5, 3.7, 3.1]}}}, "precursor_on_a_layer_with_one_molecule_missing": {"TaN(100)": {"note": "These take the layer as given, though r²SCAN+rVV10 doesn't show it to stay at 350 °C.", "cell": "1.54 nm², with 161 atoms in the slab and its layer, 3×3 k-points and a cutoff of 540 eV", "not_searched": ["No attack on the inhibitor was searched, since none of the usual sorts suits it and this precursor.", "The clean face's reaction Hf(NMe₂)₄ → C₈H₂₃HfN₄* + H*, by C–H scission, with the H going to the face's N wasn't searched here.", "The products of scission of its Hf–NMe₂ bond didn't keep their bonds as DFT relaxed them."], "whole_molecule": {"held_by": "no bond or hydrogen bond, going by distances", "shortest_distances_Å": {"its H to an inhibitor's H": 2.16}, "height_of_its_Hf_above_the_undisturbed_layer's_highest_heavy_atom_Å": 2.5, "bader_charge_of_the_bound_molecule_e": 0.03, "binding_energy_eV": {"r²SCAN+rVV10": -0.97, "rev-vdW-DF2": -0.83, "optB88-vdW": -1.15, "spread": "0.32 eV (33%)"}, "vibrations": "estimated", "desorption": {"log10_prefactor_per_second_at_250_C": 19.1, "log10_rate_constant_per_second": {"r²SCAN+rVV10": [8.9, 10.9, 12.2], "rev-vdW-DF2": [10.5, 12.1, "at once"], "optB88-vdW": [6.7, 9.1, 10.7], "spread": [3.8, 3.0, null]}}}, "fastest_reaction_by_r²SCAN+rVV10_at_250_C": {"equation": "Hf(NMe₂)₄ → C₈H₂₃HfN₄* + H*, by C–H scission, on the face's metal atoms", "doubts": ["Some of these results are doubtful; see the notes after them."], "sort": "scission of one of its C–H bonds on the face's metal atoms", "lengths_at_its_top_Å": {"C–H, parting": 1.68}, "barrier_eV": {"r²SCAN+rVV10": 1.16, "rev-vdW-DF2": 1.26, "optB88-vdW": 1.21, "spread": "0.10 eV (9%)"}, "top_eV": {"r²SCAN+rVV10": 0.19, "rev-vdW-DF2": 0.43, "optB88-vdW": 0.06, "spread": "0.37 eV (195%)"}, "reaction_energy_eV": {"r²SCAN+rVV10": -0.33, "rev-vdW-DF2": -0.06, "optB88-vdW": -0.53, "spread": "0.47 eV (142%)"}, "vibrations": "estimated", "log10_prefactor_per_second_at_250_C": 10.7, "notes_on_the_results": {"doubts": ["By r²SCAN+rVV10 at 250 °C its H could return within a second, so its rate holds only if that H is carried off.", "Its saddle wasn't followed down to the reactants and the products."]}}, "log10_rate_of_the_fastest_reaction_per_site_per_second": {"r²SCAN+rVV10": [-6.2, -5.9, -5.7], "rev-vdW-DF2": [-9.0, -8.2, -7.6], "optB88-vdW": [-4.6, -4.6, -4.6], "spread": [4.4, 3.6, 3.0]}}}, "comparison": {"about": "These are calculated steps on ideal slabs, and no forecast of whether or where a film grows, even where the methods agree. A rule that we built on such steps called 22 of 50 published cases of selective deposition rightly (44%), where always saying “no selectivity” gets 25. What follows comes from the same states as the rates above. The precursor's uptake is how often an empty site gains it for at least a second. Where the bound molecule stays that long, every collision is assumed to count, less any that a calculated saddle before that state turns back. Otherwise it's the collisions times the chance of its likeliest reaction that leaves its central atom there. It has a range where a product can fall back or carry that atom off, or where the whole molecule, if it ignored its neighbours, would fill most sites but leaves within a second, as the further step that uses that state up takes a second or no time. Where r²SCAN+rVV10 has a by-product leave within that second, its calculated exit is the further step, and gives no range. By our own criterion the inhibitor stays where a lone molecule takes the layer's form within 100 s at 100 Pa, and then can't return to the gas within a second. A form that loses an H to a metal, or an acidic one to a bare metallic nitride's N or a metal's adsorbed O (whose hop to the metal is assumed), stays instead unless it's over 0.2 eV uphill in free energy, with that H adsorbed or gone as H₂ at 0.1 Pa, and always where we lack the H's energy. The layer is then taken to be complete, unless heat removes one of its molecules, or takes one over the top of a scission on a metal (other than a β hydrogen's), within a second, which may only thin it, and the precursor then has no rate. Nor has it where a form that wouldn't last crosses such a top, or loses one of two fragments other than H, sooner than it returns to the gas. Otherwise, where no form stays the surface is taken to be clean, though a few molecules may still break there, and where only another form does, whose layer wasn't calculated, the precursor has no rate. A layer is full by our own cut-off on what a further molecule gains, and a missing molecule's site is as it was before the inhibitor came. Further bonds, cross-links and reactions of a molecule's leftover ligands are left out, and only a few sorts of loss were searched. A form that has given off a by-product is assumed not to return, though on a hydroxylated oxide it might, by taking a neighbouring OH's proton.", "the_inhibitor's_fate": {"TaN(100)": {"r²SCAN+rVV10": ["stays", "stays", "is thinned by heat"], "rev-vdW-DF2": ["stays", "is thinned by heat", "stays in another form"], "optB88-vdW": ["stays", "stays", "is thinned by heat"]}, "HfO₂": {"r²SCAN+rVV10": ["doesn't stay", "doesn't stay", "doesn't stay"], "rev-vdW-DF2": ["doesn't stay", "doesn't stay", "doesn't stay"], "optB88-vdW": ["doesn't stay", "doesn't stay", "doesn't stay"], "HSE06-D3(BJ)": ["doesn't stay", "doesn't stay", "doesn't stay"], "ωB97M-V": ["doesn't stay", "doesn't stay", "doesn't stay"]}}, "log10_of_the_precursor's_uptake_on_TaN(100)_over_that_on_HfO₂": {"without the inhibitor": {"r²SCAN+rVV10": [0.0, 0.0, 0.0], "rev-vdW-DF2": [0.0, 0.0, 0.2], "optB88-vdW": [0.0, 0.0, 0.0], "spread": [0.0, 0.0, 0.2]}}, "at_250_C": {"the inhibitor": "By r²SCAN+rVV10, on TaN(100) the inhibitor stays, and on HfO₂ it doesn't stay. On TaN(100) the full layer's last molecule desorbs in about 10^1 s. On TaN(100) no rate is given for the layer's loss by H₂O. On HfO₂ the inhibitor might stay by a reaction that was only partly calculated. By rev-vdW-DF2, on TaN(100) it is thinned by heat.", "without the inhibitor": "By r²SCAN+rVV10, on TaN(100) the precursor binds by 4.3 eV and stays, and is assumed to be taken up at every collision, which is an upper limit, as any barrier on its way in is left out. On TaN(100) the face has to rearrange to reach its bound state. On HfO₂ the precursor is taken up by reacting (O–H* + Hf(NMe₂)₄ → O–Hf(NMe₂)₃* + HNMe₂), at about 10^4 s⁻¹. Its calculated uptake is within tenfold on the two by all 3 methods. It's over 1 s⁻¹ on both by all 3 methods."}}}